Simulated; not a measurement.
{"formula": "AgBr", "space_group": "Fm-3m", "property": "a U for most anions' p and metals' d shells, and the gap", "method": {"name": "ACBN0, starting from the crystal as relaxed in r²SCAN", "program": "Octopus 16.4; Quantum ESPRESSO 7.5", "run_in": "PBEsol+U by ACBN0", "as_run": ["Octopus calculated a U, less its J, for each shell below, from its own orbitals and occupations by ACBN0, self-consistently in PBEsol, without spin or spin–orbit coupling and with no atom moved."], "by_quantity": ["band gap: PBEsol with ACBN0's U's"], "in_general": "ACBN0 gives most anions' p shells and most metals' filled or filling d shells a U, from their Hartree–Fock energy, self-consistently in PBEsol without spin–orbit coupling. Its orbitals aren't orthogonalised, which can change gaps by 1 eV. A magnet starts from its ground state's order, and its orbitals' states aren't searched. On 67 crystals, four magnetic, our tests missed measured gaps by 0.5 eV on average, and by up to 2.4. Octopus calculates the U's and the bands, and Quantum ESPRESSO checks the gap with the same U's. Our own scripts read the gaps from them."}, "notes": ["Octopus calculated a U, less its J, for each shell below, from its own orbitals and occupations by ACBN0, self-consistently in PBEsol, without spin or spin–orbit coupling and with no atom moved.", "Hubbard U: Ag 4d 10.57 and Br 4p 3.12 eV. No other shell gets one. A state counts towards a U by its share on that shell, so the U is smaller, often by half, where the shell's band mixes with another.", "The band edges were sought on the k-mesh, and at the ground state's own edges and nearest valleys."], "values": {"band_gap_by_ACBN0_in_eV": 2.14, "mean_U_of_the_most_electronegative_anion's_p_shell_by_ACBN0_in_eV": 3.1}, "structure": {"cell": {"a": 5.785}, "sites": [["Ag", "4a", 0, 0, 0], ["Br", "4b", 0.5, 0.5, 0.5]], "relaxed_in": "r²SCAN", "starting_structure": "a measured one from the Crystallography Open Database"}, "notes_on_the_results": {"notes": ["Band gap: those U's give 2.14 eV (Quantum ESPRESSO, which checks it, gives 2.16 eV). It is indirect, and the least direct one is 3.51 eV. In plain PBEsol, on the same structure, the gap is 0.50 eV."]}, "run_times": {"this_calculation": ["Octopus, PBEsol ACBN0 self-consistent DFT+U ground state with a second run without U (2 atoms, 4×4×4 k-mesh, 24×24×24 real-space grid): 55 s on 16 vCPUs (AMD EPYC)."]}}